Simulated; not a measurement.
{"formula": "ZrSb(PO4)3", "space_group": "R3c", "property": "dielectric response", "method": {"name": "r²SCAN perturbation theory, at 0 K", "program": "dft"}, "notes": ["The indices and the reflectance, at normal incidence, hold well below the gap and above the vibrations, and the polarisability is by Clausius and Mossotti's relation. A single permittivity is a mean over directions, and the single index and the reflectance follow from the mean electronic permittivity. The principal indices are listed lowest first, and the birefringence is their spread.", "Tensors have x along a and y in the plane of a and b, and a Born tensor is that of the atom at its site's listed position, with a row for each direction of the field. An element's sites are numbered in the structure's order.", "The listed frequencies are harmonic, at Γ and transverse, with each degenerate set given once, and a negative one is imaginary. Stability away from Γ wasn't calculated.", "The values leave out spin–orbit coupling.", "The remaining notes are on the crystal's structure and ground state.", "The gap in r²SCAN is typically 20 to 30% too narrow, by our tests."], "caution": "Some of these results are doubtful; see the notes after them.", "values": {"static_permittivity": null, "electronic_permittivity": 2.77, "ionic_permittivity": null, "refractive_index": 1.67, "principal_refractive_indices": [1.648, 1.674, 1.674], "birefringence": 0.026, "reflectance_below_the_gap": 0.062, "electronic_polarisability_Å3_per_formula_unit": 21.7, "static_permittivity_tensor": null, "electronic_permittivity_tensor": [[2.8, 0, 0], [0, 2.8, 0], [0, 0, 2.72]], "born_charges_e": [{"site": "Zr", "mean": 5.63, "tensor": [[5.78, -0.14, 0], [0.14, 5.78, 0], [0, 0, 5.32]]}, {"site": "Sb", "mean": 5.18, "tensor": [[5.2, -0.35, 0], [0.35, 5.2, 0], [0, 0, 5.14]]}, {"site": "P", "mean": 4.18, "tensor": [[4.22, 0.31, -0.28], [0.13, 4.36, 0.12], [-0.89, 0.41, 3.98]]}, {"site": "O1", "mean": -1.96, "tensor": [[-1.49, 0.59, 0.69], [0.69, -2.03, -1.2], [0.59, -1.05, -2.37]]}, {"site": "O2", "mean": -1.88, "tensor": [[-1.38, 0.73, 0.31], [0.84, -2.93, -0.6], [0.52, -0.9, -1.33]]}, {"site": "O3", "mean": -2.1, "tensor": [[-1.44, -0.88, -0.37], [-1.02, -3.38, -0.88], [-0.64, -1.22, -1.48]]}, {"site": "O4", "mean": -1.84, "tensor": [[-1.43, -0.51, -0.6], [-0.55, -1.81, -0.99], [-0.54, -0.84, -2.29]]}], "infrared_active_frequencies_cm-1": [-27, 94, 100, 110, 134, 138, 154, 160, 169, 184, 187, 202, 232, 233, 243, 271, 286, 302, 316, 338, 362, 366, 400, 405, 413, 421, 434, 438, 538, 547, 547, 564, 588, 591, 615, 629, 654, 926, 979, 986, 1035, 1051, 1074, 1081, 1088, 1111, 1118, 1129, 1243], "permittivity_that_each_adds": null, "other_optical_frequencies_cm-1": [-44, 148, 167, 198, 238, 251, 307, 357, 424, 442, 552, 577, 660, 1049, 1100, 1180, 1292], "highest_polar_longitudinal_frequency_cm-1": 1277}, "structure": {"cell": {"a": 8.722, "c": 22.303}, "sites": [["Zr", "6a", 0, 0, 0.0009], ["Sb", "6a", 0, 0, 0.2173], ["P", "18b", 0.0627, 0.3733, 0.2795], ["O", "18b", 0.0122, 0.1914, 0.5583], ["O", "18b", 0.0592, 0.1956, 0.2725], ["O", "18b", 0.1318, 0.4555, 0.6232], ["O", "18b", 0.1815, 0.4547, 0.336]], "relaxed_in": "r²SCAN", "starting_structure": "a guess, made by putting other elements into another crystal's structure, and relaxing or resizing it with learned potentials"}, "ground_state": {"method": "r²SCAN", "program": "dft", "energy_above_hull_meV_per_atom": 3, "magnetic_order": "none"}, "notes_on_the_results": {"notes": ["The static permittivity is too unsure to count as a result. A vibration at Γ is imaginary, at 44i cm⁻¹, so in r²SCAN the crystal would distort, unless zero-point motion or heat holds it. The ions' response holds only at a minimum. Moving the atoms along the vibration at 44i cm⁻¹ would lower the space group to R3. From the electrons and the real vibrations alone, the static permittivity would be 7.35 in the plane of a and b and 6.88 along c, with a mean of 7.19. That leaves out a polar vibration that came out imaginary or at zero, so a real crystal's value may be far higher for a field along that vibration's dipole.", "The lowest optical vibration's kinetic energy is 97% O, and the highest one's 66% O and 34% P.", "By site, the lowest vibration's kinetic energy is 36% O3, 28% O2, 18% O1 and 15% O4."], "on_the_method": {"known_error": "In our tests against measurements, in r²SCAN, electronic permittivities under 5, in transition metals' compounds, were typically 10% off (4 crystals)."}}, "run_times": {"this_property": ["r²SCAN DFPT Γ-point phonons, permittivity and Born charges with their ground state (34 atoms, 25 k-points, further k-points of its own for the field's response): 2.1 min on 16 vCPUs (Intel Xeon)."]}}